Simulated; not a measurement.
{"formula": "C2H7IN6", "space_group": "Pna2_1", "property": "orbital make-up of the electronic states", "method": {"name": "r²SCAN+rVV10, with Löwdin's projections of the states", "program": "our DFT code", "known_error": "In our tests on 61 crystals, our DFT code and VASP agreed within 0.05 eV on a centre and 1 point on a share nine times in ten, but another choice of orbitals often changes a share by 10 to 60% of itself, and typically moves a centre by 0.1 eV, or by 0.3 for an early metal's d and 0.7 for a metal's p."}, "notes": ["Our DFT code projects the states on free atoms' orbitals, made orthogonal by Löwdin's method, and our own script averages over energy, so counts and shares are approximate.", "A shell's centre is the mean energy of the middle 80% of its filled states, over all its element's atoms, and its marks are the means around their 10% and 90% points. Its count includes its share of the bonds, so a formally empty shell has one too.", "What a shell has below the lowest energy that is counted, as in the 2s bands of N, O and F, is left out, so its count can be short.", "Energies are from the valence-band top, and states are counted down to −12 eV. A shell may have gaps between its marks, so its centre is a mean and needn't be a level. Weight in a distant band can pull a mark far out, and the centre too.", "The shares of the highest filled and the lowest empty state are means over any states that are degenerate with them. Those within 0.3 eV can differ, since a flatter band nearby can outweigh that state.", "The rest of the states lies in shells that aren't named, such as most elements' outer s, or in no orbital, as between the atoms.", "These states are calculated without spin–orbit coupling, which would split I 5p.", "The remaining notes are on the crystal's structure and ground state.", "In a crystal of molecules, the gap in r²SCAN+rVV10 was typically 35 to 45% narrower than by G₀W₀ in our tests.", "With spin–orbit coupling a gap in r²SCAN+rVV10 is usually too narrow, so it needn't be nearer the real one than the gap without."], "values": {"filled_shells": {"C 2p": {"electrons_per_atom": 2.4, "centre_eV": -6.11, "lower_mark_eV": -9.3, "upper_mark_eV": -3.9}, "H 1s": {"electrons_per_atom": 0.5, "centre_eV": -6.89, "lower_mark_eV": -10.0, "upper_mark_eV": -3.3}, "N 2p": {"electrons_per_atom": 3.1, "centre_eV": -5.72, "lower_mark_eV": -9.8, "upper_mark_eV": -1.6}, "I 5p": {"electrons_per_atom": 5.7, "centre_eV": -0.45, "lower_mark_eV": -0.8, "upper_mark_eV": -0.2}}, "shares_within_0.3_eV_of_the_valence_band_top_percent": {"I 5p": 94, "N 2p": 3, "C 2p": 1, "H 1s": 1, "the rest": 1}, "shares_within_0.3_eV_of_the_conduction_band_bottom_percent": {"N 2p": 93, "H 1s": 2, "the rest": 4}, "shares_of_the_highest_filled_state_percent": {"I 5p": 96, "N 2p": 2, "H 1s": 1, "C 2p": 1}, "shares_of_the_lowest_empty_state_percent": {"N 2p": 92, "H 1s": 2, "C 2p": 1, "the rest": 5}}, "structure": {"cell": {"a": 9.173, "b": 16.96, "c": 4.876}, "sites": [["C", "4a", 0.0886, 0.1559, 0], ["C", "4a", 0.1702, 0.8899, 0.4897], ["H", "4a", 0.0498, 0.4427, 0.2175], ["H", "4a", 0.0677, 0.2185, 1.0342], ["H", "4a", 0.1147, 0.5302, 0.1033], ["H", "4a", 0.1662, 0.8001, 0.2123], ["H", "4a", 0.1833, 0.1375, 0.1177], ["H", "4a", 0.1063, 0.1439, 0.7828], ["H", "4a", 0.1689, 0.3513, 0.7388], ["N", "4a", 0.026, 0.944, 0.7992], ["N", "4a", 0.0353, 0.8894, 0.5956], ["N", "4a", 0.1493, 0.9773, 0.8254], ["N", "4a", 0.1192, 0.4701, 0.0834], ["N", "4a", 0.2232, 0.847, 0.2894], ["N", "4a", 0.2407, 0.9456, 0.6349], ["I", "4a", 0.0688, 0.6793, 0.9764]], "relaxed_in": "r²SCAN+rVV10", "starting_structure": "a measured one from the Crystallography Open Database"}, "ground_state": {"method": "r²SCAN+rVV10", "program": "our DFT code", "energy_above_hull_meV_per_atom": 281, "magnetic_order": "none"}, "notes_on_the_results": {"notes": ["The remaining notes are on the crystal's structure and ground state.", "Its volume ends 5% smaller and its cell's c ends 11% shorter than in the measured structure from which it began. The calculation leaves out thermal and zero-point expansion."]}, "run_times": {"this_property": ["Our DFT code, r²SCAN+rVV10 single point with density of states (64 atoms, 45 k-points, 288-point k-mesh for the density of states): 8.8 min on 16 vCPUs (Intel Xeon)."]}}